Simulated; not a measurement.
{"reaction": "ZrCl(NMe2)3 → ZrCl(NMe2)2 + NMe2", "what": "Loss of NMe2 from chlorotris(dimethylamido)zirconium as a radical, in the gas", "ligands": {"NMe2": "dimethylamido"}, "about": "Each species is calculated as one uncharged molecule in vacuum, in its lowest form found, whatever its form in a real solid, liquid or vapour. Molecules are chosen to fill series, and some have never been made.", "series": ["Loss of NMe2 from MCl(NMe2)3 as a radical, in the gas", "Loss of X from ZrClX3 as a radical, in the gas", "Loss of NMe2 from Zr(NMe2)3Z as a radical, in the gas", "Loss of NMe2 from Zr(NMe2)ₙCl₄₋ₙ as a radical, in the gas"], "method": {"program": "The DFT code, in Gaussian basis sets, with all electrons and scalar relativity (X2C).", "structures": "Shapes, conformers and spins were searched with the learned potential OrbMol-v2. The lowest few of each spin were then relaxed in PBE0-D3(BJ), which also gave the harmonic vibrations. That used x2c-TZVPPall on C and H, and the energies' basis on other atoms.", "energies": "Single points on those structures, each with a search for lower electronic states, in x2c-TZVPPall (quadruple zeta from K on) with added diffuse functions, and with no counterpoise correction. Open shells are unrestricted, and so is a singlet where that lowers it. Each species has the spin that is lowest in ωB97M-V, which is the main method. ωB97M(2) is a double hybrid. Its second-order term can fail badly for a partly filled d shell, above all in the first row.", "CCSD(T)": "On restricted Hartree–Fock orbitals, in x2c-TZVPPall, plus MP2's change on going to x2c-QZVPPall with added diffuse functions. Hf to Hg instead have cc-pwCVTZ-PP and cc-pwCVQZ-PP, with core potentials. The valence is correlated, with any shells just under it, and the rest is frozen. It isn't extrapolated to a complete basis.", "thermal_terms": "An ideal gas at 1 bar, of rigid rotors with PBE0-D3(BJ)'s unscaled harmonic vibrations. The entropy of modes under about 100 cm⁻¹ is damped by Grimme's formula. Only one conformer counts, so entropies and free energies of floppy molecules are rough. All the methods share these terms, and the spin–orbit shift.", "charges_and_bond_orders": "Intrinsic charges and spin populations come from the DFT code's own form of intrinsic atomic orbitals, and bond orders are Wiberg–Mayer indices in similar orbitals.", "spin_orbit_coupling": "Its shift is that of self-consistent two-component PBE0, in a triple-zeta basis with spin–orbit core potentials on heavy atoms. A light degenerate radical has its first-order lowering instead, and a free F, Cl or Br atom has its hydride's shift plus that lowering (an atom's from the DFT code's built-in PBE atom)."}, "check_against_measurements": "This reaction counts as unchecked, as the check had too few cases like it. On 30 measured transition metals' bond enthalpies (nearly all to F, Cl or methyl, and none of them to Zr or Hf), ωB97M-V is off by a mean of 18 kJ/mol (4.8%), and passes the marks that were set beforehand.", "check_of_the_search": "Of 139 random reactions that were searched again, with 2.5 times the effort and other random starts, 0 of 263 species and 2 of 32 saddles came out over 4 kJ/mol lower. The largest fall in a barrier was 41 kJ/mol (13%). The reaction enthalpies moved by a mean of 0.1 kJ/mol (0.04%). That leaves out 1 whose repeat hadn't ended.", "products_less_reactants": {"enthalpy_at_298_K_kJ_per_mol": {"ωB97M-V": 376.1, "PBE0-D3(BJ)": 361.1, "r²SCAN-D4": 352.9, "ωB97M(2)": 382.1, "CCSD(T)": 382.1}, "agreement": "The 5 values agree on its sign. They span 29 kJ/mol, or 8% of ωB97M-V's.", "its_parts_kJ_per_mol": {"ωB97M-V electronic energy": 385.9, "spin–orbit shift": -0.1, "PBE0-D3(BJ) zero-point energy": -11.4, "heating to 298 K": 1.6}, "PBE0-D3(BJ)_entropy_at_298_K_J_per_mol_K": 196, "ωB97M-V_Gibbs_energy_at_1_bar_kJ_per_mol": {"298 K": 318, "500 K": 277, "700 K": 237}, "D3(BJ)_dispersion's_part_of_PBE0's_value_kJ_per_mol": 20.5}, "the_broken_bond_in_PBE0-D3(BJ)": {"ligand": "NMe2", "distances_Å": {"Zr–N": 2.021}, "bond_order": 1.03, "relaxed_force_constant_N_per_m": 305, "ligand's_intrinsic_charge_e": -0.27, "ligand's_Bader_charge_e": -0.55, "electronic_energy_to_part_the_unrelaxed_fragments_kJ_per_mol": 402, "their_relaxation_afterwards_kJ_per_mol": {"the rest": -29, "the ligand": -2}}, "ceilings_on_the_rate": {"method": "A rough ceiling, as no path was searched: the equilibrium constant, times the rate at which the two products would rejoin if every collision of hard spheres 5 Å across did so, and at most kT/h. A barrier to rejoining, a change of spin or the need to line up makes the real rate lower, perhaps by powers of ten. It's the forward rate alone, in the high-pressure limit, so a small molecule at a reactor's pressure can be far slower, and a surface far faster. The rates aren't checked against measurements, and an error of 10 kJ/mol changes one 8-fold at 300 °C. The methods share their entropies, whose error can be tenfold too, and isn't in the spread.", "200 °C": {"log10_of_the_rate_per_s": {"ωB97M-V": -21.4, "PBE0-D3(BJ)": -19.7, "r²SCAN-D4": -18.8, "ωB97M(2)": -22.0, "CCSD(T)": -22.0}, "spread_across_methods_in_powers_of_ten": 3.2, "in_ωB97M-V": {"set_by": "the products' parting", "ΔH_kJ_per_mol": 374, "log10_of_the_prefactor_of_exp(−ΔH/RT)_per_s": 20.0}}, "300 °C": {"log10_of_the_rate_per_s": {"ωB97M-V": -14.1, "PBE0-D3(BJ)": -12.8, "r²SCAN-D4": -12.0, "ωB97M(2)": -14.7, "CCSD(T)": -14.7}, "spread_across_methods_in_powers_of_ten": 2.7, "in_ωB97M-V": {"set_by": "the products' parting", "ΔH_kJ_per_mol": 373, "log10_of_the_prefactor_of_exp(−ΔH/RT)_per_s": 19.9}}, "400 °C": {"log10_of_the_rate_per_s": {"ωB97M-V": -9.1, "PBE0-D3(BJ)": -7.9, "r²SCAN-D4": -7.3, "ωB97M(2)": -9.5, "CCSD(T)": -9.5}, "spread_across_methods_in_powers_of_ten": 2.3, "in_ωB97M-V": {"set_by": "the products' parting", "ΔH_kJ_per_mol": 372, "log10_of_the_prefactor_of_exp(−ΔH/RT)_per_s": 19.8}}}, "species": [{"species": "ZrCl(NMe2)3", "name": "chlorotris(dimethylamido)zirconium", "formula": "C6H18ClN3Zr", "spin": "singlet", "starts_relaxed": {"by the learned potential": 32, "by DFT, until clearly higher": 1}, "in_PBE0-D3(BJ)": {"bonds_to_the_centre": [{"ligand": "Cl", "count": 1, "distances_Å": {"Zr–Cl": 2.417}, "bond_order": 0.78, "relaxed_force_constant_N_per_m": 179, "ligand's_intrinsic_charge_e": -0.5}, {"ligand": "NMe2", "count": 3, "distances_Å": {"Zr–N": 2.021}, "bond_order": 1.03, "relaxed_force_constant_N_per_m": 305, "ligand's_intrinsic_charge_e": -0.27}], "angles_degrees": {"Cl–Zr–N": [111], "N–Zr–N": [108]}, "centre's_charge_e": {"intrinsic": 1.32, "Bader": 2.36}, "dipole_moment_D": 3.29, "highest_filled_level_eV": -6.41, "orbital_gap_eV": 6.03, "zero_point_energy_kJ_per_mol": 643.8, "entropy_at_298_K_J_per_mol_K": 556, "strongest_harmonic_infrared_bands_[cm⁻¹,km/mol]": [[978, 361], [1293, 154], [2976, 514], [3017, 203], [3045, 155]], "atoms_Å": "Zr 0.000 0.000 0.000; Cl -1.594 0.947 -1.551; C -1.613 -2.358 0.553; N -0.267 -1.996 0.174; C 0.576 -3.134 -0.075; H -2.113 -2.952 -0.224; H -2.231 -1.465 0.714; H -1.633 -2.937 1.486; H 0.674 -3.766 0.818; H 0.177 -3.767 -0.880; H 1.577 -2.810 -0.364; C -0.513 0.289 3.132; N -0.208 0.825 1.833; C -0.107 2.266 1.822; H 0.266 0.543 3.865; H -1.464 0.681 3.521; H -0.587 -0.798 3.088; H 0.105 2.637 0.810; H 0.703 2.624 2.472; H -1.040 2.746 2.146; C 3.020 1.016 -0.060; N 1.892 0.330 -0.629; C 2.139 -0.157 -1.967; H 3.895 0.356 0.017; H 3.319 1.881 -0.667; H 2.783 1.372 0.944; H 2.394 0.656 -2.659; H 2.957 -0.891 -1.990; H 1.249 -0.654 -2.376"}}, {"species": "ZrCl(NMe2)2", "name": "chlorobis(dimethylamido)zirconium", "formula": "C4H12ClN2Zr", "spin": "doublet", "⟨S²⟩_in_ωB97M-V": 0.752, "starts_relaxed": {"by the learned potential": 32, "by DFT, until clearly higher": 1}, "in_PBE0-D3(BJ)": {"bonds_to_the_centre": [{"ligand": "Cl", "count": 1, "distances_Å": {"Zr–Cl": 2.388}, "bond_order": 0.89, "relaxed_force_constant_N_per_m": 190, "ligand's_intrinsic_charge_e": -0.46}, {"ligand": "NMe2", "count": 2, "distances_Å": {"Zr–N": 2.014}, "bond_order": 1.08, "relaxed_force_constant_N_per_m": 309, "ligand's_intrinsic_charge_e": -0.27}], "angles_degrees": {"Cl–Zr–N": [120], "N–Zr–N": [121]}, "centre's_charge_e": {"intrinsic": 0.99, "Bader": 1.83}, "centre's_intrinsic_spin_population": 1.07, "dipole_moment_D": 3.41, "highest_filled_level_eV": -4.5, "orbital_gap_eV": 3.25, "zero_point_energy_kJ_per_mol": 429.7, "entropy_at_298_K_J_per_mol_K": 473, "strongest_harmonic_infrared_bands_[cm⁻¹,km/mol]": [[560, 80], [980, 220], [1293, 89], [2985, 370], [3029, 115]], "atoms_Å": "Zr 0.000 0.000 0.000; Cl -1.958 -0.784 1.118; C 2.182 2.242 0.240; N 0.995 1.592 0.730; C 0.480 2.214 1.931; H 1.992 3.296 -0.003; H 2.992 2.212 0.981; H 2.550 1.758 -0.668; H -0.420 1.700 2.283; H 1.215 2.183 2.746; H 0.213 3.264 1.757; C 1.784 -0.664 -2.495; N 0.645 -0.942 -1.659; C -0.118 -2.078 -2.126; H 2.350 0.191 -2.118; H 2.470 -1.520 -2.538; H 1.480 -0.430 -3.524; H 0.489 -2.993 -2.140; H -0.979 -2.267 -1.476; H -0.504 -1.913 -3.141"}}, {"species": "NMe2", "name": "dimethylaminyl radical", "formula": "C2H6N", "smiles": "C[N]C", "spin": "doublet", "⟨S²⟩_in_ωB97M-V": 0.754}], "run_times": ["search over shapes, conformers and spins, with the learned potential OrbMol-v2, 3 runs (9 to 29 atoms): 11 to 349 s each on 4 vCPUs (AMD EPYC).", "PBE0-D3(BJ) relaxations and vibrations, in the DFT code (29 atoms): 380 s on 16 vCPUs (AMD EPYC).", "single points in four functionals, with PBE0's charges and bond orders, in the DFT code (29 atoms): 230 s on 16 vCPUs (AMD EPYC).", "PBE0-D3(BJ) relaxations and vibrations, in the DFT code (20 atoms): 600 s on 8 vCPUs (AMD EPYC).", "single points in four functionals, with PBE0's charges and bond orders, in the DFT code (20 atoms): 533 s on 8 vCPUs (AMD EPYC).", "PBE0-D3(BJ) relaxations and vibrations, in the DFT code (9 atoms): 16 s on 4 vCPUs (AMD EPYC).", "single points in four functionals, with PBE0's charges and bond orders, in the DFT code (9 atoms): 31 s on 4 vCPUs (AMD EPYC).", "PBE0 single points without and with spin–orbit coupling, in the DFT code, 2 runs (20 to 29 atoms): 49 to 205 s each on 8 vCPUs (AMD EPYC).", "CCSD(T) in a triple-zeta basis, and MP2 in a quadruple-zeta one, in the DFT code, 2 runs (20 to 29 atoms): 54 to 60 s each on one H200.", "PBE0 single points without and with spin–orbit coupling, in the DFT code (9 atoms): 23 s on 4 vCPUs (AMD EPYC).", "CCSD(T) in a triple-zeta basis, and MP2 in a quadruple-zeta one, in the DFT code (9 atoms): 28 s on 8 vCPUs (AMD EPYC).", "PBE0-D3(BJ) single points of the two unrelaxed fragments, in the DFT code (20 atoms): 21 s on 8 vCPUs (AMD EPYC)."]}